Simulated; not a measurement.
{"formula": "Zr3C2O", "space_group": "C2/m", "property": "surface energy and work function", "of": {"face": "(0 0 1)", "terminations": ["3 Zr, with 3 C at 1.29 Å beneath it as cut", "CO2, with 3 Zr at 1.41 Å beneath it as cut"]}, "method": {"name": "r²SCAN on a slab", "program": "dft", "known_error": "In our r²SCAN tests, work functions were 0.2 eV too low on average and up to 0.7 (37 faces of 16 crystals), and five elements' mean surface energies within 21% of measurement; compounds' are untested."}, "notes": ["The surface stress is rough: in our test on one face of a metal, it went from 0.8 to 1.9 N/m with the mesh and the thickness.", "The cut breaks 21.2 Zr–O (2.38 to 2.41 Å) and 10.6 Zr–C (2.32 to 2.33 Å) bonds per nm², for the two new faces together.", "The slab's two sides differ, so its energy and stress are their means, and any pair of numbers is in the order of the terminations.", "The slab is bare and stoichiometric. A learned potential (PET-OMat) chose its cut and starting positions, from which r²SCAN relaxed it, with its middle held. A reconstruction may have been missed, and no other thickness was tried."], "structure": {"cell": {"a": 5.722, "b": 9.909, "c": 5.741, "beta": 109.5}, "sites": [["Zr", "4i", 0.2619, 0, 0.7567], ["Zr", "8j", 0.2491, 0.3382, 0.7628], ["C", "2a", 0, 0, 0], ["C", "2d", 0, 0.5, 0.5], ["C", "4g", 0, 0.334, 0], ["O", "4h", 0, 0.1661, 0.5]], "relaxed_in": "r²SCAN", "starting_structure": "a guess, made by putting other elements into another crystal's structure, and relaxing or resizing it with learned potentials", "slab": {"atoms": 24, "thickness_A": 10.8, "surface_cell": {"a": 5.72, "b": 5.72, "gamma": 120.0}}}, "values": {"mean_surface_energy_J_per_m2": 2.62, "work_function_eV": [4.52, 6.24], "mean_tensile_surface_stress_averaged_over_directions_N_per_m": -0.8, "outer_atoms_move_out_from_slab_middle_A": [{"Zr": -0.04}, {"O": -0.35, "C": -0.3}]}, "ground_state": {"method": "r²SCAN", "program": "dft", "energy_above_hull_meV_per_atom": 0, "magnetic_order": "none"}, "notes_on_the_results": {"notes": ["Another cut of this face gives 2.24 J/m²."]}, "run_times": {"this_property": ["The learned potential PET-OMat, first guess at the structure, which DFT may not use (12 atoms): 9 s on 4 vCPUs (AMD EPYC).", "The learned potential PET-OMat, screening and relaxations of candidate slabs, 3 runs (at most 112 atoms): from 28 s (1 face) to 4.2 min (17 faces) on 16 vCPUs, summing to 5.6 min.", "r²SCAN relaxation in a fixed cell, 4 runs (cell with vacuum): from 24 s (24 atoms, 49 k-points, 4 steps) to 57 s (60 atoms, 24 k-points, 6 steps) on 16 vCPUs (AMD EPYC), summing to 3.0 min.", "r²SCAN single point, 8 runs: from 19 s (12 atoms, 1,200 k-points) to 2.2 min (24 atoms, 720 k-points) on 16 vCPUs, summing to 7.3 min.", "Together these used 4.2 vCPU-hours.", "These runs were for 4 cuts of its faces together."]}}